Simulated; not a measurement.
{"formula": "MgZnSeS", "space_group": "R3m", "property": "point defect", "of": {"defect": "Mg vacancy"}, "method": {"name": "HSE06 supercell at one k-point, with the atoms held where r²SCAN left them after a search in PBEsol, and corrected for its size", "program": "VASP 6.6.1, with our DFT code for the band gap and the permittivities, and pydefect 0.10.1 for the correction", "known_error": "This sort of defect wasn't checked systematically, but donors' levels deeper than 0.1 eV were 0.3 eV from measured ones on average, and anion vacancies' 0.5 eV; it binds localised holes less deeply than our study in r²SCAN, by up to 2 eV in the widest gaps."}, "notes": ["Charges from +4 to −2 were calculated, in a supercell of 48 atoms whose images lie 10.6 Å apart. There, at one mean-value k-point, away from Γ, VASP relaxed 36 defect structures with PBEsol, and then, with r²SCAN, the best at each charge that the defect held. A relaxation stops, often at its first step in the second functional, once it is predicted to gain under 4 meV more in the first or 8 meV in the second, and that gain is counted. One that runs out of steps may have up to 50 meV left. The size correction (after Kumagai and Oba) uses a static permittivity of 7.6 to 7.9 by axis.", "At a charge of 0 or above, the vacancy's holes can bond the anions around it in many ways. So further starting structures brought those anions together, or moved one towards the empty site. The most promising new structures, if any, were also relaxed in r²SCAN, and count where it finds them clearly lower. A still lower one isn't ruled out.", "The remaining notes are on the crystal's structure and ground state.", "The gap in r²SCAN is typically 20 to 30% too narrow, by our tests."], "caution": "Some of these results are doubtful; see the notes after them.", "values": {"host_band_gap_eV": 3.02, "stable_charges": [2, 0, -1, -2], "transition_levels": [{"charges": "+2/0", "above_valence_band_eV": 0.7, "below_conduction_band_eV": 2.32}, {"charges": "0/-1", "above_valence_band_eV": 0.82, "below_conduction_band_eV": 2.21}, {"charges": "-1/-2", "above_valence_band_eV": 1.0, "below_conduction_band_eV": 2.02}]}, "structure": {"cell": {"a": 4.011, "c": 19.619}, "sites": [["Mg", "3a", 0, 0, 0], ["Zn", "3a", 0, 0, 0.4923], ["Se", "3a", 0, 0, 0.8683], ["S", "3a", 0, 0, 0.3731]], "relaxed_in": "r²SCAN", "starting_structure": "a calculated one from the Alexandria database"}, "ground_state": {"method": "r²SCAN", "program": "our DFT code", "energy_above_hull_meV_per_atom": 26, "magnetic_order": "none"}, "notes_on_the_results": {"notes": ["VASP then ran HSE06 on five of the defect's structures and on the perfect cell, with the atoms held. Those are the states that were stable in r²SCAN or might become so. The valence-band top is the perfect cell's highest level, moved by r²SCAN's step from its k-point to the true top, and the gap of 3.0 eV is HSE06's by our DFT code.", "A hybrid can put a charge's structures and spins in another order than r²SCAN does, and tends to favour bonds between anions. So any other one that r²SCAN had relaxed was to be repeated too, if by r²SCAN's differences of energy it would come within 0.2 eV of being stable in HSE06, within 0.5 eV at a charge that HSE06 hadn't yet run, or within 0.8 eV where it has more such bonds than r²SCAN's choice. That doesn't hold for the spread form of a carrier whose trapped form HSE06 had run. That added three runs, at a charge of +3, +2 and 0. For the charge of 0, another structure lies 0.03 eV below the first one that HSE06 ran, and takes its place. r²SCAN had put it about as low as its own choice.", "As the Fermi level rises through the gap, the defect's charge goes from +2 to 0, then −1, then −2. (+2/0) lies 0.70 eV above the valence-band top and 2.32 eV below the conduction-band bottom. It takes more than one electron at once (negative U), and there the charge +1 lies 0.46 eV higher. (0/−1) lies 0.82 eV above the valence-band top and 2.21 eV below the conduction-band bottom. (−1/−2) lies 1.00 eV above the valence-band top and 2.02 eV below the conduction-band bottom.", "Counting from the valence-band top, the study from r²SCAN's energies, in the same gap, has (+2/−1) unsettled at 0.50 eV; (−1/−2) at 1.45 eV. That study's energy at a charge of −1 isn't plain r²SCAN's, whose self-interaction tends to spread a carrier. The trapped hole's energy is taken from its orbital, as calculated in the same structure without that carrier.", "At a charge of −2, its 3 nearest S (at first 2.44 Å away) move about 0.05 Å inwards, and its nearest Se (at first 2.58 Å away) moves about 0.1 Å inwards. At a charge of −1, with one unpaired electron and 74% of the atoms' spin on one Se, its 3 nearest S (at first 2.44 Å away) move about 0.1 Å inwards, and its nearest Se (at first 2.58 Å away) moves about 0.2 Å outwards. At a charge of 0, one S atom nearby moves 1.0 Å, and then has 1 Se at 2.28 Å and 2 Mg at 2.49 Å. At a charge of +2, one Se atom nearby moves 3.1 Å, into the empty site, and then has 3 S at 2.45 to 2.48 Å.", "With self-interaction taken out, the study in r²SCAN traps a hole 1.45 eV from the valence-band top, at a charge of −1. Methods can differ by half an eV or more on such a carrier, even on one structure.", "At a charge of +2 it has in effect become Se on Mg's site beside a vacancy of Se. No barrier to that change was calculated, so a plain vacancy may persist, with other levels. Only the nearest neighbours are listed, so longer bonds may be left out.", "The charge −1 is stable by only 0.09 eV, which is within this method's error, so it may not be stable at all. HSE06 often makes so wide a gap too narrow, by a few tenths of an eV or, in the widest, by over 2 eV, so levels may lie further from one edge or both than is given, and one just inside the true gap may be missed."]}, "run_times": {"this_property": ["Our DFT code, r²SCAN single point (4 atoms, 108 k-points): 4 s on 4 vCPUs (AMD EPYC).", "Our DFT code, HSE06 single point (4 atoms, 108 k-points): 11 s on 16 vCPUs (AMD EPYC).", "Our DFT code, r²SCAN single point with band energies (4 atoms, 196 k-points, bands at 4 k-points): 5 s on 4 vCPUs (AMD EPYC).", "Our DFT code, r²SCAN DFPT Γ-point phonons, permittivity and Born charges with their ground state (4 atoms, 196 k-points, further k-points of its own for the field's response): 27 s on 4 vCPUs (AMD EPYC).", "pydefect, finite-size charge corrections, 46 runs: 2 to 4 s each on 4 vCPUs (AMD EPYC), summing to 2.1 min.", "Its runs, timed or not, include those on the perfect crystal, and the semilocal search for the defect's structures."]}}